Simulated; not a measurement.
{"formula": "BaCuS3", "space_group": "P2_1", "property": "Bader charges", "method": {"name": "r²SCAN+rVV10, with Bader's analysis of the density", "program": "our DFT code", "known_error": "In our tests on over 100 crystals, our DFT code's and VASP's mean charges of an element differed by 0.01 e in the median, and by about 0.3 e at most, in perchlorates, where our DFT code's match a calculation with all the electrons."}, "notes": ["Sites are numbered by element in the order of the structure's list, and are given only where an element's atoms differ by 0.05 e or more.", "A Bader charge is not an oxidation state: in a salt it's usually smaller, and in an alloy it also counts how the atoms share the space.", "Our own script averages the atoms' charges, and gives any maximum of the density on a bond between two like atoms of a non-metal or metalloid to those atoms.", "Electrons between the atoms, as in an electride, count as an atom's unless the density has a maximum there."], "structure": {"cell": {"a": 4.926, "b": 6.29, "c": 7.888, "beta": 100.91}, "sites": [["Ba", "2a", 0.2556, 0, 0.2573], ["Cu", "2a", 0.4536, -0.0016, 0.845], ["S", "2a", 0.0984, 0.8928, 0.6399], ["S", "2a", 0.3008, 0.5041, 0.3764], ["S", "2a", 0.2991, 0.3035, 0.9419]], "relaxed_in": "r²SCAN+rVV10", "starting_structure": "a calculated one from the Alexandria database"}, "values": {"mean_charges_e": {"Ba": 1.5, "Cu": 0.56, "S": -0.69}, "charges_of_unlike_sites_e": {"S1": -0.49, "S2": -0.55, "S3": -1.02}, "mean_basin_volumes_Å3": {"Ba": 26.3, "Cu": 13.8, "S": 26.7}}, "ground_state": {"method": "r²SCAN+rVV10", "program": "our DFT code", "energy_above_hull_meV_per_atom": 64, "magnetic_order": "none"}, "run_times": {"this_property": ["Our DFT code, r²SCAN+rVV10 single point with Bader charges (10 atoms, 360 k-points): 29 s on 16 vCPUs (AMD EPYC)."]}}